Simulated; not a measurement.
{"formula": "ScTiSn", "space_group": "P4/nmm", "property": "relaxed structure and formation energy", "method": {"name": "r²SCAN", "program": "dft", "known_error": "On alloys and other crystals with few anions or none in our tests, it missed measured formation enthalpies by 0.05 eV per atom and volumes by 1.5% on average. Its competing phases and elements may have used any of our builds. Put on one zero, their energies agreed within 0.13 meV per atom in nine of ten, but about one magnetic run in fifty ended in another state."}, "notes": ["A learned potential took the relaxation's first steps, and DFT finished it. No distortion of lower symmetry was looked for, except any that an order of spins or orbitals brings, so the crystal may be unstable against one.", "The values with spin–orbit coupling rest on a further run, with no atom moved and the spins started along c. All the others leave it out.", "The hull is built from a list of measured and predicted phases of these elements, in the same method. Most of those were relaxed by a learned potential and then loosely by DFT, which in a few left the potential's cell as it was.", "In our tests the cohesive energies of 22 transition metals missed by 0.4 eV per atom on average, and a compound carries its elements' errors in proportion.", "The states at the Fermi level are averaged over about 0.1 eV.", "The formation energy is relative to hcp Sc (ferromagnetic in r²SCAN, unlike the real metal; the moments lower that metal by about 40 meV per Sc atom), ω-Ti (lower in r²SCAN than its usual form) and grey Sn.", "Our list of phases has no other structure of this formula, so none was compared.", "r²SCAN puts grey tin, the reference for Sn, about 0.1 eV per atom too far below white tin, the metal (against the real difference in Mehl et al., arXiv:2010.07168). So a metal's formation energy can be about 0.1 eV too high for each Sn atom, as our fit to measured intermetallics also finds, with a wide scatter. That changes its energy above the hull only where elemental Sn is a competing phase.", "r²SCAN can give a metal moments that are too large, or that the real one lacks, and can choose the wrong order."], "structure": {"origin_choice": 2, "cell": {"a": 4.12, "c": 7.644}, "sites": [["Sc", "2c", 0.25, 0.25, 0.3366], ["Ti", "2a", 0.75, 0.25, 0], ["Sn", "2c", 0.25, 0.25, 0.7319]], "relaxed_in": "r²SCAN", "before_relaxation": {"source": "a calculated one from the Alexandria database", "space_group": "P4/nmm", "origin_choice": 2, "cell": {"a": 4.121, "c": 7.616}, "sites": [["Sc", "2c", 0.25, 0.25, 0.3326], ["Ti", "2a", 0.75, 0.25, 0], ["Sn", "2c", 0.25, 0.25, 0.7306]]}}, "values": {"formation_energy_eV_per_atom": -0.587, "energy_above_hull_meV_per_atom": 0, "cohesive_energy_eV_per_atom": 4.58, "band_gap_eV": 0.0, "states_at_fermi_level_per_eV_per_atom": 0.63, "unenhanced_sommerfeld_coefficient_mJ_per_K2_per_mol_of_atoms": 1.48, "density_g_per_cm3": 5.41, "volume_Å3_per_atom": 21.62, "magnetic_order": "antiferromagnetic", "kind_of_order_is_decided_in_this_method": true, "net_moment_μB_per_formula_unit": 0.0, "formation_energy_with_spin_orbit_eV_per_atom": -0.589, "band_gap_with_spin_orbit_eV": 0.0, "states_at_fermi_level_with_spin_orbit_per_eV_per_atom": 0.63, "dimensions_of_bonding": 3, "is_polar": false, "nearest_neighbours_Å": {"Ti–Sn": 2.91, "Sc–Sn": 2.96}, "neighbours": {"Sc": "5 Sn (4 at 2.96 and 1 at 3.02 Å) and 4 Ti at 3.30 Å", "Ti": "4 Sn at 2.91 Å, 4 Ti at 2.91 Å and 4 Sc at 3.30 Å [cuboctahedron]", "Sn": "4 Ti at 2.91 Å and 5 Sc (4 at 2.96 and 1 at 3.02 Å)"}, "shortest_distances_of_other_pairs_Å": {"Sc–Sc": 3.84}, "lowest_mixture_of_other_formulas": [{"formula": "Sc5Sn3", "space_group": "P6_3/mcm", "share_of_atoms": 0.333, "formation_energy_eV_per_atom": -0.753, "structure_is_from": "the Materials Project"}, {"formula": "Sc3Ti2Sn3", "space_group": "P6_3/mcm", "share_of_atoms": 0.333, "formation_energy_eV_per_atom": -0.643, "structure_is_from": "our own calculations"}, {"formula": "Ti3Sn", "space_group": "Pm-3n", "share_of_atoms": 0.333, "formation_energy_eV_per_atom": -0.344, "structure_is_by_analogy": true}], "energy_above_that_mixture_meV_per_atom": -7}, "notes_on_the_results": {"notes": ["The relaxed crystal is itself among the listed phases, one from Alexandria."]}, "run_times": {"relaxation_and_ground_state": ["The learned potential PET-MAD, first guess at the structure, which DFT may not use (6 atoms): 16 s on 4 vCPUs (AMD EPYC).", "r²SCAN single point, 3 runs (6 atoms, spin-polarised): from 6 s (64 k-points) to 19 s (648 k-points) on 4 vCPUs, summing to 41 s.", "r²SCAN relaxation (6 atoms, 294 k-points, spin-polarised, 6 steps): 32 s on 4 vCPUs (Intel Xeon Platinum 8488C).", "r²SCAN single point, 7 runs (light settings): from 7 s (6 atoms, 384 k-points) to 26 s (6 atoms, 384 k-points, spin-polarised) on 4 vCPUs (AMD EPYC), summing to 1.8 min.", "r²SCAN single point, 9 runs (spin-polarised): from 9 s (12 atoms, 200 k-points, light settings) to 78 s (24 atoms, 216 k-points) on 16 vCPUs (AMD EPYC), summing to 3.4 min.", "r²SCAN single point (12 atoms, 196 k-points, spin-polarised, light settings): 67 s on 4 vCPUs (AMD EPYC).", "r²SCAN relaxation (24 atoms, 80 k-points, spin-polarised, 6 steps): 62 s on 16 vCPUs (AMD EPYC).", "r²SCAN single point with band energies (12 atoms, 432 k-points, bands at 102 k-points, spin-polarised): 48 s on 4 vCPUs (Intel Xeon 6975P-C).", "r²SCAN single point with density of states (12 atoms, 98 k-points, 784-point k-mesh for the density of states, spin-polarised): 50 s on 4 vCPUs (Intel Xeon 6975P-C).", "r²SCAN+SOC single point with density of states (12 atoms, 98 k-points, 784-point k-mesh for the density of states): 8.6 min on 4 vCPUs (Intel Xeon 6975P-C).", "Together these used 2.1 vCPU-hours."]}}